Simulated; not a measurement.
{"material": "amorphous SiO₂/largely crystalline HfO₂ with an oxide layer of 50% P and 50% V, at 10.9×10¹⁴ cations/cm²", "family": "thinner and thicker dipole layers between amorphous silica and largely crystalline hafnia", "design": {"dopant": "P", "codopant": "V", "share": 50, "cations": 12}, "added_cations_1e14_per_cm2": {"P": 5.44, "V": 5.44}, "method": "Learned potentials made this structure. NEP89 quenched the two films, and PET-MAD relaxed them, and then, with every mass set to 25 u, melted the middle of the stack at 5000 K, held it at 3200 K for 4.5 ps, cooled it to 1400 K in 9 ps and then to 100 K, and relaxed it. r²SCAN at 500 eV (PAW, Γ point, dipole correction) then relaxed it for up to 12 steps, towards 0.12 eV/Å. Atoms tagged 0 stayed where the potentials put them, and those tagged 2 moved as one body. The undoped stacks' and crystalline oxides' values were calculated beforehand in the DFT code, with the same PAW files. A threshold shift is the vacuum step of a blank, which is the same stack with a layer of HfO₂, less this stack's. In trials with P alone, at eight cations a cell, no chain of bonds joined the silica to the hafnia in 3 of 16 cells. The shift of such a cell is that of two separate faces with the oxide between them, and not of a bonded gate stack. The blank's layer has as many cations as this one. What HSE06 adds to the blank is taken from a blank with eight. No cell was tested for whether bonds still join the silica to the hafnia.", "check_against_measurements": "At this dose the method failed its check. With La, Al and Y, mean shifts from the blank were 0.37 V off, where predicting no shift gives 0.29, though the three came out in the measured order. From the stack with no layer, which wasn't the check's zero, they were 0.20 V off. The measured values were interpolated or scaled from other doses, and the other elements and quantities are unchecked at this one. No measured shift was compared for P. No measured shift was compared for V.", "limits": "There is no silicon channel, gate metal or fixed charge, and the layer was put at the interface by hand. The potentials have no explicit long-range electrostatics. PET-MAD's energies favour large dipoles more than r²SCAN's do, so it probably exaggerates differences between layers. The slab's free faces can set its gap. The melt's height is fixed by an assumed volume for each oxide, which the added thickness mostly repeats.", "note": "This is one small glass. Its step scatters from glass to glass by 0.6 to 1.2 V, depending on the layer, so only the mean of many is a prediction. A state's shares are as the DFT code divides it among the atoms, and another division would give other shares.", "zero_of_the_shifts": "The blank only adds HfO₂ to HfO₂, which should shift nothing, yet its vacuum step lies 0.41 ± 0.05 V from that of the stack with no layer, for an unknown cause. So the zero of these shifts is unsure by about that much, and those from the blank were mostly more negative than the measured ones.", "r2SCAN": {"vacuum_step_hafnia_less_silica_eV": -1.664, "slab_gap_eV": 1.768, "highest_filled_state_shares": {"O": 0.93, "Si": 0.0, "Hf": 0.07, "P": 0.0, "V": 0.0}, "lowest_empty_state_shares": {"O": 0.23, "Si": 0.0, "Hf": 0.0, "P": 0.01, "V": 0.75}, "threshold_shift_V": 0.567, "largest_force_left_eV_per_angstrom": 0.672, "dopants": {"P": {"effective_coordination_number": 3.98, "oxygen_bond_angstrom": 1.539, "share_of_its_oxygens_on_Si": 0.04, "share_of_its_oxygens_on_Hf": 0.71}, "V": {"effective_coordination_number": 3.41, "oxygen_bond_angstrom": 1.713, "share_of_its_oxygens_on_Si": 0.24, "share_of_its_oxygens_on_Hf": 0.14}}, "Si_O_Si_bridges": 45, "oxygens_on_one_Si": 6, "O_O_bonds": 0}, "structure_from_the_learned_potentials": {"cell_angstrom": [10.5, 10.5, 32.0], "elements": "O O Si O Si Si Si O O O O Si O O O O O O O Si O Si O Si O Si Si O O Si O Si O O O O O Si O O Si O Si Si O O Si O O O O Si Si O O O Si O Si O O O O O O O O Si O Si Si O O O O O Hf O O Hf Hf Hf O O Hf O O O O O Hf O O Hf Hf Hf Hf O O O O O Hf O Hf O O O Hf O O O O O O O Hf Hf Hf Hf Hf O Hf Hf O O O O O O Hf O O Hf O O O Hf O O Hf O O O O O O O O P V O O O O O V O O P V O O P O O O O O O O O O O O V O P O P P O V V O O", "tags": "101011100100100101101010100100100100001110111010000001001110011101100010112121111111211222211212121111211221211222221111112121111111211112211111111111111111111111111111111111111111111111", "positions_angstrom": [[3.576, 1.261, 9.839], [4.858, 1.587, 7.517], [5.118, 7.079, 9.327], [4.294, 5.002, 6.596], [1.113, 4.024, 11.126], [3.152, 1.654, 11.338], [1.746, 8.284, 13.08], [9.667, 4.363, 6.0], [8.791, 8.791, 8.143], [1.814, 2.564, 11.318], [9.619, 6.216, 7.663], [8.195, 3.984, 6.621], [4.476, 6.438, 10.667], [8.882, 0.385, 5.049], [7.023, 5.058, 6.264], [10.367, 3.893, 10.088], [2.601, 3.229, 5.784], [3.082, 0.234, 12.091], [8.116, 2.577, 10.563], [2.325, 1.642, 5.885], [0.709, 9.529, 13.009], [7.65, 1.052, 5.894], [3.154, 8.818, 13.748], [9.894, 7.629, 8.4], [5.311, 9.132, 12.19], [5.708, 5.776, 6.852], [1.197, 8.036, 6.124], [9.416, 6.474, 12.482], [0.794, 8.129, 7.721], [0.125, 5.529, 6.569], [5.889, 8.458, 9.708], [8.999, 10.402, 8.149], [2.305, 1.253, 7.488], [2.197, 5.136, 10.616], [0.942, 1.291, 5.142], [7.701, 0.554, 7.446], [5.988, 5.991, 8.44], [3.509, 1.893, 8.395], [7.211, 10.488, 11.03], [7.598, 7.831, 11.425], [3.051, 6.264, 11.397], [0.524, 9.231, 5.271], [6.525, 9.01, 11.106], [4.139, 9.899, 13.018], [0.684, 4.584, 12.582], [8.339, 3.732, 8.217], [0.037, 5.821, 13.419], [3.242, 3.494, 8.404], [4.696, 9.592, 6.961], [5.389, 7.23, 6.191], [7.774, 2.646, 5.842], [4.857, 0.524, 6.259], [4.173, 8.086, 6.868], [8.189, 5.303, 10.437], [3.883, 7.493, 8.362], [3.593, 0.827, 5.276], [8.74, 3.888, 9.804], [4.824, 0.548, 13.975], [8.733, 6.728, 11.053], [1.544, 5.079, 7.229], [6.196, 0.616, 5.361], [9.472, 0.958, 12.196], [6.799, 2.191, 13.074], [9.831, 7.334, 10.001], [0.556, 6.672, 5.503], [9.308, 0.458, 9.622], [2.207, 7.633, 11.625], [10.387, 0.167, 5.629], [2.803, 8.039, 6.008], [2.924, 4.26, 6.999], [8.485, 1.018, 10.903], [10.269, 0.291, 7.239], [5.384, 2.475, 23.296], [8.48, 1.047, 24.004], [6.157, 4.379, 25.128], [5.866, 9.237, 15.658], [1.883, 6.125, 26.104], [9.594, 2.773, 21.927], [1.845, 8.1, 18.811], [1.729, 9.475, 22.38], [1.008, 5.873, 22.773], [0.226, 9.471, 19.312], [3.985, 3.558, 17.872], [8.604, 7.82, 24.194], [9.568, 0.876, 25.882], [9.077, 3.97, 17.004], [1.883, 2.379, 20.374], [6.156, 0.878, 25.135], [8.354, 2.626, 26.229], [3.212, 7.877, 26.066], [7.045, 6.131, 24.509], [1.35, 3.853, 16.035], [9.087, 8.712, 18.364], [1.883, 9.622, 26.108], [4.179, 7.948, 24.267], [7.046, 2.628, 24.51], [1.486, 2.246, 22.31], [8.352, 6.121, 26.225], [4.945, 6.175, 23.614], [7.167, 1.468, 21.009], [4.596, 1.567, 20.223], [1.846, 10.125, 20.472], [9.57, 4.377, 25.87], [7.846, 1.298, 18.101], [5.642, 3.114, 21.225], [3.208, 0.874, 26.056], [0.131, 2.619, 25.166], [8.074, 7.292, 20.155], [7.046, 9.628, 24.513], [8.437, 4.328, 24.218], [2.556, 6.074, 24.195], [8.351, 9.622, 26.235], [0.13, 6.124, 25.169], [0.13, 9.622, 25.178], [6.155, 7.878, 25.136], [0.843, 4.372, 26.942], [4.196, 4.345, 24.24], [4.129, 0.854, 24.197], [6.304, 0.802, 19.18], [3.992, 6.256, 21.394], [5.697, 7.471, 16.364], [5.259, 0.757, 17.423], [9.568, 7.877, 25.878], [8.72, 7.735, 22.112], [3.21, 4.378, 26.054], [2.982, 0.8, 22.505], [1.123, 3.992, 23.08], [2.635, 9.575, 24.269], [2.142, 5.858, 21.199], [7.17, 1.029, 15.575], [2.885, 1.037, 19.352], [5.132, 9.646, 23.679], [0.842, 0.877, 26.951], [8.918, 0.604, 21.825], [1.287, 10.492, 17.853], [5.313, 4.364, 13.512], [2.884, 2.632, 24.264], [1.882, 2.624, 26.102], [0.841, 7.871, 26.95], [6.245, 3.071, 19.035], [9.292, 2.377, 18.58], [4.195, 4.281, 22.142], [9.068, 3.964, 19.832], [0.371, 0.575, 22.647], [9.947, 0.916, 19.758], [9.086, 10.156, 14.448], [0.033, 1.902, 16.984], [6.808, 7.678, 18.022], [7.77, 9.54, 22.568], [7.759, 8.272, 19.042], [3.246, 3.061, 15.7], [3.921, 7.736, 17.332], [10.17, 2.342, 14.445], [4.957, 4.817, 19.886], [9.905, 5.105, 14.726], [7.482, 6.382, 15.855], [5.327, 2.493, 13.489], [7.144, 3.877, 15.222], [3.37, 5.731, 12.928], [8.925, 4.059, 21.368], [5.709, 0.514, 15.768], [1.061, 7.016, 13.862], [7.196, 6.584, 22.594], [1.214, 0.95, 16.654], [4.116, 7.387, 19.749], [3.839, 9.7, 18.894], [7.032, 9.5, 19.63], [7.408, 4.034, 21.693], [3.583, 4.834, 15.278], [4.402, 2.445, 11.996], [9.599, 5.391, 21.832], [2.686, 2.5, 14.332], [2.558, 1.706, 16.948], [5.044, 6.652, 14.574], [4.906, 2.475, 15.425], [7.526, 4.81, 16.421], [9.705, 9.299, 21.009], [4.355, 5.41, 14.073], [1.102, 0.346, 15.297], [3.381, 8.238, 18.702], [5.219, 4.119, 18.511], [3.328, 8.001, 22.352], [10.293, 3.582, 15.57], [10.239, 0.391, 13.711], [5.995, 5.045, 17.514], [0.394, 7.848, 22.648]]}, "structure_after_r2SCAN": {"cell_angstrom": [10.5, 10.5, 32.0], "elements": "O O Si O Si Si Si O O O O Si O O O O O O O Si O Si O Si O Si Si O O Si O Si O O O O O Si O O Si O Si Si O O Si O O O O Si Si O O O Si O Si O O O O O O O O Si O Si Si O O O O O Hf O O Hf Hf Hf O O Hf O O O O O Hf O O Hf Hf Hf Hf O O O O O Hf O Hf O O O Hf O O O O O O O Hf Hf Hf Hf Hf O Hf Hf O O O O O O Hf O O Hf O O O Hf O O Hf O O O O O O O O P V O O O O O V O O P V O O P O O O O O O O O O O O V O P O P P O V V O O", "tags": "101011100100100101101010100100100100001110111010000001001110011101100010112121111111211222211212121111211221211222221111112121111111211112211111111111111111111111111111111111111111111111", "positions_angstrom": [[3.581, 1.183, 9.797], [4.858, 1.587, 7.517], [5.111, 7.056, 9.324], [4.294, 5.002, 6.596], [1.131, 3.883, 11.078], [3.18, 1.503, 11.32], [1.752, 8.081, 13.104], [9.667, 4.363, 6.0], [8.791, 8.791, 8.143], [1.87, 2.452, 11.315], [9.619, 6.216, 7.663], [8.195, 3.984, 6.621], [4.468, 6.36, 10.633], [8.882, 0.385, 5.049], [7.023, 5.058, 6.264], [10.384, 3.735, 10.05], [2.601, 3.229, 5.784], [3.064, 0.055, 12.024], [8.127, 2.497, 10.585], [2.325, 1.642, 5.885], [0.717, 9.328, 13.012], [7.65, 1.052, 5.894], [3.16, 8.649, 13.73], [9.894, 7.629, 8.4], [5.323, 8.996, 12.172], [5.708, 5.776, 6.852], [1.197, 8.036, 6.124], [9.471, 6.4, 12.486], [0.794, 8.129, 7.721], [0.125, 5.529, 6.569], [5.915, 8.407, 9.706], [8.999, 10.402, 8.149], [2.305, 1.253, 7.488], [2.173, 5.011, 10.52], [0.942, 1.291, 5.142], [7.701, 0.554, 7.446], [5.988, 5.991, 8.44], [3.509, 1.893, 8.395], [7.248, 10.39, 11.056], [7.614, 7.726, 11.434], [3.053, 6.081, 11.343], [0.524, 9.231, 5.271], [6.558, 8.917, 11.114], [4.113, 9.728, 12.968], [0.688, 4.445, 12.529], [8.339, 3.732, 8.217], [0.054, 5.653, 13.407], [3.242, 3.494, 8.404], [4.696, 9.592, 6.961], [5.389, 7.23, 6.191], [7.774, 2.646, 5.842], [4.857, 0.524, 6.259], [4.173, 8.086, 6.868], [8.249, 5.221, 10.453], [3.883, 7.493, 8.362], [3.593, 0.827, 5.276], [8.754, 3.799, 9.806], [4.781, 0.378, 13.923], [8.772, 6.653, 11.058], [1.544, 5.079, 7.229], [6.196, 0.616, 5.361], [9.52, 0.833, 12.214], [6.872, 1.888, 13.106], [9.839, 7.307, 9.999], [0.556, 6.672, 5.503], [9.326, 0.42, 9.629], [2.207, 7.43, 11.655], [10.387, 0.167, 5.629], [2.803, 8.039, 6.008], [2.924, 4.26, 6.999], [8.508, 0.938, 10.933], [10.269, 0.291, 7.239], [5.113, 1.861, 23.133], [8.285, 0.367, 23.778], [5.954, 3.682, 24.892], [5.62, 8.971, 15.448], [1.679, 5.428, 25.869], [9.381, 2.186, 21.7], [1.554, 7.634, 18.205], [1.346, 8.73, 22.249], [0.734, 5.192, 22.655], [0.065, 8.936, 19.027], [4.08, 3.67, 17.627], [8.373, 7.146, 23.972], [9.364, 0.18, 25.646], [9.285, 3.798, 17.004], [1.608, 1.68, 20.225], [5.952, 0.181, 24.899], [8.15, 1.929, 25.993], [3.008, 7.18, 25.83], [6.842, 5.434, 24.274], [1.501, 3.72, 15.97], [8.969, 8.093, 18.092], [1.679, 8.925, 25.872], [3.984, 7.239, 24.034], [6.842, 1.931, 24.274], [1.31, 1.614, 22.184], [8.148, 5.424, 25.989], [4.751, 5.452, 23.434], [7.048, 0.962, 20.943], [4.601, 0.938, 20.143], [1.652, 9.186, 20.352], [9.366, 3.68, 25.634], [7.916, 1.322, 17.979], [5.389, 2.581, 21.096], [3.004, 0.178, 25.82], [-0.073, 1.922, 24.93], [7.758, 6.843, 19.904], [6.842, 8.932, 24.277], [8.254, 3.639, 23.99], [2.365, 5.394, 23.979], [8.147, 8.926, 25.999], [-0.074, 5.427, 24.933], [-0.074, 8.926, 24.942], [5.951, 7.182, 24.9], [0.639, 3.675, 26.706], [3.978, 3.656, 24.015], [3.929, 0.148, 23.935], [6.412, 0.54, 18.983], [3.591, 5.62, 21.114], [5.587, 7.195, 16.085], [5.207, 0.348, 17.385], [9.364, 7.18, 25.642], [8.493, 7.062, 21.876], [3.006, 3.682, 25.818], [2.856, 0.133, 22.106], [0.853, 3.33, 22.969], [2.432, 8.946, 24.024], [1.744, 5.206, 20.995], [7.143, 0.608, 15.596], [2.832, 0.16, 19.676], [4.934, 8.943, 23.439], [0.639, 0.18, 26.716], [8.722, -0.046, 21.575], [1.379, 10.33, 17.925], [5.486, 4.11, 13.423], [2.62, 1.888, 24.006], [1.678, 1.927, 25.867], [0.638, 7.174, 26.714], [5.999, 2.628, 19.01], [9.507, 2.04, 18.622], [3.784, 3.601, 21.923], [8.796, 3.564, 19.745], [0.184, -0.046, 22.465], [9.732, 0.296, 19.611], [9.125, 9.995, 14.451], [0.224, 1.75, 16.983], [6.491, 7.595, 17.851], [7.607, 8.886, 22.328], [7.611, 7.899, 18.826], [3.342, 2.92, 15.635], [3.767, 7.136, 16.98], [10.307, 2.124, 14.475], [4.961, 4.467, 19.902], [9.915, 4.878, 14.687], [7.419, 6.124, 15.827], [5.398, 2.242, 13.477], [7.168, 3.543, 15.433], [3.41, 5.343, 12.786], [8.655, 3.49, 21.283], [5.632, 0.247, 15.709], [1.108, 6.805, 13.904], [6.945, 5.985, 22.362], [1.37, 0.74, 16.661], [3.559, 6.65, 19.404], [3.656, 9.012, 18.649], [7.246, 9.269, 19.46], [7.156, 3.443, 21.65], [3.824, 4.681, 15.178], [4.491, 2.205, 11.967], [9.314, 4.827, 21.772], [2.832, 2.433, 14.214], [2.708, 1.494, 16.757], [5.155, 6.488, 14.181], [5.008, 2.219, 15.41], [7.673, 4.587, 16.489], [9.687, 8.587, 20.795], [4.49, 5.171, 13.878], [1.13, 0.051, 15.35], [3.1, 7.614, 18.295], [5.281, 3.894, 18.479], [3.072, 7.311, 22.157], [10.424, 3.401, 15.576], [10.289, 0.214, 13.72], [6.37, 4.766, 17.793], [0.126, 7.164, 22.615]]}, "run_times": ["melt and quench of 2 cells with the learned potential PET-MAD, 64 runs (186 atoms): 2,482 to 6,458 s each on 4 vCPUs (AMD EPYC, Intel Xeon).", "r²SCAN relaxation, 127 runs (186 atoms): 178 to 1,046 s each on 16 vCPUs (AMD EPYC, Intel Xeon).", "HSE06 single point, 4 runs (186 atoms): 775 to 1,343 s each on 16 vCPUs (AMD EPYC, Intel Xeon)."]}